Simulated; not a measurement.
{"formula": "NiPt6Ge", "space_group": "Fmmm", "property": "relaxed structure and formation energy", "method": {"name": "r²SCAN", "program": "our DFT code", "known_error": "On magnetic metals in our tests, it missed measured formation enthalpies by 0.08 eV per atom and volumes by 2% on average. Its competing phases and elements may have used any of our builds. Put on one zero, their energies agreed within 0.13 meV per atom in nine of ten, but about one magnetic run in fifty ended in another state."}, "notes": ["A learned potential took the relaxation's first steps, and DFT finished it. No distortion of lower symmetry was looked for, except any that an order of spins or orbitals brings, so the crystal may be unstable against one.", "The values with spin–orbit coupling rest on a further run, with no atom moved and the spins started along c. All the others leave it out. In our tests on six compounds, our DFT code and VASP differed by 0.01 eV per atom on average in the coupling's effect on the formation energy.", "The hull is built from a list of measured and predicted phases of these elements, in the same method. Most of those were relaxed by a learned potential and then loosely by DFT, which in a few left the potential's cell as it was.", "In our tests the cohesive energies of 22 transition metals missed by 0.4 eV per atom on average, and a compound carries its elements' errors in proportion.", "The states at the Fermi level are averaged over about 0.1 eV.", "A label such as Pt1 counts that element's sites, in the structure's order.", "The formation energy is relative to ferromagnetic fcc Ni, fcc Pt and diamond Ge.", "Our list of phases has no other structure of this formula, so none was compared.", "r²SCAN can give a metal moments that are too large, or that the real one lacks, and can choose the wrong order."], "values": {"formation_energy_eV_per_atom": -0.136, "energy_above_hull_meV_per_atom": 77, "cohesive_energy_eV_per_atom": 5.46, "band_gap_eV": 0.0, "states_at_fermi_level_per_eV_per_atom": 0.75, "unenhanced_sommerfeld_coefficient_mJ_per_K2_per_mol_of_atoms": 1.76, "density_g_per_cm3": 18.33, "volume_Å3_per_atom": 14.74, "magnetic_order": "ferromagnetic", "kind_of_order_is_decided_in_this_method": true, "net_moment_μB_per_formula_unit": 1.51, "formation_energy_with_spin_orbit_eV_per_atom": -0.117, "band_gap_with_spin_orbit_eV": 0.0, "states_at_fermi_level_with_spin_orbit_per_eV_per_atom": 0.76, "dimensions_of_bonding": 3, "is_polar": false, "nearest_neighbours_Å": {"Ni–Pt": 2.61, "Pt–Ge": 2.61, "Pt–Pt": 2.73}, "neighbours": {"Ni": "8 Pt at 2.61 Å and 2 Ge at 2.73 Å", "Pt1": "10 Pt (2 at 2.73, 4 at 2.77 and 4 at 2.82 Å)", "Pt2": "2 Ni at 2.61 Å, 2 Ge at 2.61 Å and 7 Pt at 2.73 to 2.93 Å", "Ge": "8 Pt at 2.61 Å and 2 Ni at 2.73 Å"}, "lowest_mixture_of_other_formulas": [{"formula": "Pt2Ge", "space_group": "I4/mmm", "share_of_atoms": 0.375, "formation_energy_eV_per_atom": -0.428, "structure_is_by_analogy": true}, {"formula": "Ni2Pt7", "space_group": "P-31m", "share_of_atoms": 0.375, "formation_energy_eV_per_atom": -0.093, "structure_is_from": "Alexandria"}, {"formula": "NiPt5", "space_group": "Cmmm", "share_of_atoms": 0.25, "formation_energy_eV_per_atom": -0.07, "structure_is_from": "Alexandria"}], "energy_above_that_mixture_meV_per_atom": 77}, "structure": {"cell": {"a": 5.457, "b": 6.671, "c": 12.958}, "sites": [["Ni", "4a", 0, 0, 0], ["Pt", "8i", 0, 0, 0.2469], ["Pt", "16j", 0.25, 0.25, 0.113], ["Ge", "4b", 0, 0, 0.5]], "relaxed_in": "r²SCAN", "before_relaxation": {"source": "a calculated one from the Alexandria database", "space_group": "Fmmm", "cell": {"a": 5.495, "b": 6.756, "c": 13.052}, "sites": [["Ni", "4a", 0, 0, 0], ["Pt", "8i", 0, 0, 0.2458], ["Pt", "16j", 0.25, 0.25, 0.1139], ["Ge", "4b", 0, 0, 0.5]]}}, "run_times": {"relaxation_and_ground_state": ["The learned potential PET-OMat, first guess at the structure, which DFT may not use (8 atoms): 7 s on 4 vCPUs (AMD EPYC).", "Our DFT code, r²SCAN single point, 6 runs (8 atoms): from 10 s (96 k-points, spin-polarised) to 27 s (432 k-points, spin-polarised, light settings) on 4 vCPUs (AMD EPYC), summing to 1.9 min.", "Our DFT code, r²SCAN single point, 9 runs (spin-polarised): from 11 s (16 atoms, 196 k-points, light settings) to 41 s (16 atoms, 252 k-points, light settings) on 16 vCPUs (AMD EPYC), summing to 4.0 min.", "Our DFT code, r²SCAN relaxation (8 atoms, 320 k-points, spin-polarised, 6 steps): 22 s on 16 vCPUs (AMD EPYC).", "Our DFT code, r²SCAN single point with band energies (8 atoms, 768 k-points, bands at 304 k-points, spin-polarised): 34 s on 16 vCPUs (AMD EPYC).", "Our DFT code, r²SCAN single point with density of states (8 atoms, 189 k-points, 1,512-point k-mesh for the density of states, spin-polarised): 18 s on 16 vCPUs (AMD EPYC).", "Our DFT code, r²SCAN+SOC single point with density of states (8 atoms, 189 k-points, 1,512-point k-mesh for the density of states): 39 s on 16 vCPUs (AMD EPYC).", "Together these used 1.7 vCPU-hours."]}}